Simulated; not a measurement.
{"formula": "PtO2(O2)", "space_group": "C2/m", "property": "magnetic ground state among collinear orders", "method": {"name": "r²SCAN+rVV10", "program": "dft", "known_error": "On insulators without a U in our tests, it told rightly whether a magnet has a net moment or is an antiferromagnet in 124 of 135, missed measured ordered moments by 0.4 μB on average, and gave an order to 9 of 22 that really have none. Its competing phases and elements may have used one too. Put on one zero, their energies agreed within 0.13 meV per atom in nine of ten, but about one magnetic run in fifty ended in another state."}, "notes": ["The moments are spins alone, and a site's is that within a sphere whose radius is about 0.4 of its atom's shortest bond.", "A label such as O1 counts that element's sites, in the structure's order.", "The values with spin–orbit coupling rest on a further run, with no atom moved and the spins started along c. All the others leave it out.", "Where the moments lie on non-metals, the gap in r²SCAN+rVV10 can be far narrower than a hybrid functional's."], "caution": "Some of these results are doubtful; see the notes after them.", "values": {"magnetic_order": "antiferromagnetic", "kind_of_order_is_decided_in_this_method": true, "net_moment_μB_per_formula_unit": 0.0, "site_moments_μB": {"O1": [0.56, -0.56]}, "with_spin_orbit": {"sizes_of_spin_moments_μB": {"O": {"from": 0.0, "to": 0.56}}}, "without_it_on_the_same_k_points": {"sizes_of_spin_moments_μB": {"O": {"from": 0.0, "to": 0.56}}}, "list_of_orders": [{"order": "spins opposed in half of the O1–O1 pairs at 2.93 Å, 2/3 at 3.12 Å, none at 5.04 Å and none at 6.78 Å", "energy_meV_per_magnetic_atom": -10.1}, {"order": "the ground state's order (spins opposed in half of the O1–O1 pairs at 2.93 Å, 2/3 at 3.12 Å, all at 5.04 Å and none at 6.78 Å)", "energy_meV_per_magnetic_atom": -10.1}, {"order": "spins opposed in half of the O1–O1 pairs at 2.93 Å, 2/3 at 3.12 Å, all at 5.04 Å and all at 6.78 Å", "energy_meV_per_magnetic_atom": -10.1}, {"order": "spins opposed in none of the O1–O1 pairs at 2.93 Å, none at 3.12 Å, none at 5.04 Å and all at 6.78 Å", "energy_meV_per_magnetic_atom": 0.0}, {"order": "parallel spins", "energy_meV_per_magnetic_atom": 0}]}, "structure": {"cell": {"a": 5.393, "b": 3.108, "c": 8.549, "beta": 113.76}, "sites": [["Pt", "2a", 0, 0, 0], ["O", "4i", 0.0699, 0, 0.5751], ["O", "4i", 0.4098, 0, 0.12]], "relaxed_in": "r²SCAN+rVV10", "starting_structure": "a calculated one from the Alexandria database"}, "ground_state": {"method": "r²SCAN+rVV10", "program": "dft", "energy_above_hull_meV_per_atom": 56}, "notes_on_the_results": {"notes": ["By their coarse meshes of k-points, the list's energies can be several meV off.", "Spins are parallel out to 1.20 Å, and opposed in 2/3 of the O1–O1 pairs at 3.11 Å and in half at 3.14 Å. The spins form alternating (1 1 −1) layers, 2.7 Å apart.", "This is the lowest state found from 13 collinear starts. The list's distances and energies, per magnetic atom, are from rougher runs with fewer k-points, on the structure relaxed from parallel spins. With the two compared states relaxed and with the full k-points, this state lies 15.0 meV per magnetic atom below parallel spins. The list leaves out further states, from +1.9 up. The atoms that count as magnetic here are half of the O.", "In its magnetic order, a distortion strains the crystal by up to 1.1% and shifts atoms by up to 0.06 Å, which is averaged out in the structure that is given."]}}